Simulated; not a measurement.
{"formula": "Mn2Pt8P", "space_group": "P4/mmm", "property": "optical response and colour of a metal", "method": {"name": "r²SCAN", "program": "dft", "known_error": "In our tests on 21 metals, its reflectance near 633 nm missed the measured one by 4 percentage points in the median, but by 19 to 28 in copper, TiN and AuAl₂, and in an earlier test by 38 in VN."}, "notes": ["The spectrum is that of independent particles, without local fields or spin–orbit coupling. The free electrons' damping isn't calculated, but taken as 0.1 eV. The transitions between bands are smeared by 0.1 eV, and their lifetimes, which would smooth peaks and dips, are left out.", "A reflectance is a flat surface's at normal incidence, and the colour is that of its mirror reflection in daylight. They and ε are means over polarisations. The film is free-standing and has that mean ε, and the sunlight is AM1.5G. The sphere is far smaller than the wavelength, and a value for a range is a mean over photon energy. The dip is the lowest clear local minimum from 390 to 750 nm, and its place is only rough.", "These are the figures of the magnetic order that is given, and can change much with that order. The plasma energy and colour can be far off if the moments are false.", "The lowest plasmon is taken as the first energy at which ε₁ rises through zero with an ε₂ under 2, or under 5 if that zero is sharp.", "The remaining notes are on the crystal's structure and ground state.", "r²SCAN can give a metal moments that are too large, or that the real one lacks, and can choose the wrong order."], "values": {"unscreened_plasma_energy_of_free_electrons_eV": 4.58, "least_unscreened_plasma_energy_over_polarisations_eV": 4.27, "polarisation_of_plasmon_and_onset": "none, as they are those of the mean ε", "lowest_plasmon_eV": null, "interband_onset_eV": null, "reflectance_percent": {"450 nm": 62, "550 nm": 58, "633 nm": 61, "650 nm": 62}, "permittivity_at_633_nm": {"ε1": -3.5, "ε2": 28}, "dip_in_reflectance": {"wavelength_nm": 540, "reflectance_percent": 58}, "interband_ε2": {"0.5 eV": 76, "0.75 eV": 45, "1 eV": 36, "1.25 eV": 30, "1.5 eV": 32, "2 eV": 27, "3 eV": 16, "5 eV": 6.7}, "plasmonic_quality_−ε1/ε2_at_633_nm": 0.12, "colour_CIELAB": {"L*": 81, "a*": 2, "b*": -2, "C*": 3}, "sunlight_absorbed_by_an_opaque_piece_percent": 37, "daylight_through_a_10_nm_film_percent": 17, "width_of_hyperbolic_range_eV": 0.0, "absorption_of_a_small_sphere_in_water_um2_per_um3": {"400 to 700 nm": 12, "700 to 1350 nm": 4.2}, "mean_interband_ε2_from_800_to_2500_nm": 40}, "structure": {"cell": {"a": 3.908, "c": 10.852}, "sites": [["Mn", "2g", 0, 0, 0.3191], ["Pt", "2e", 0, 0.5, 0.5], ["Pt", "2h", 0.5, 0.5, 0.3193], ["Pt", "4i", 0, 0.5, 0.1336], ["P", "1c", 0.5, 0.5, 0]], "relaxed_in": "r²SCAN", "starting_structure": "a guess, made by putting other elements into another crystal's structure, and relaxing or resizing it with learned potentials"}, "ground_state": {"method": "r²SCAN", "program": "dft", "energy_above_hull_meV_per_atom": 5, "magnetic_order": "ferromagnetic"}, "notes_on_the_results": {"notes": ["The free electrons' plasma energy is 4.58 eV (4.7 across c and 4.3 along c). The mean ε₁ first rises through zero at 1.22 eV, but with an ε₂ of 31 that is too damped to count as a plasmon. The mean ε has no plasmon up to 24 eV.", "The mean ε₂ of the transitions between bands is already over 1 at 0.3 eV, the lowest energy that is looked at, so no onset is given.", "The absorption of a small sphere of it in water has no strong, clear peak between 0.5 and 5 eV, but rises to 79 μm² per μm³ by 5 eV. The sphere's plasmon needs ε₁ near −3.5 and a small ε₂.", "From 1.12 eV to 1.35 eV, ε₁ is negative for one polarisation and positive for another, and that is the widest of several such stretches. But to count as hyperbolic it has to be larger in size than ε₂ in both, and no such range is 0.05 eV wide. Within that stretch it comes nearest at 1.27 eV, where ε is 5.6 + 33i across c and −4.8 + 26i along c."]}, "run_times": {"this_property": ["r²SCAN single point with independent-particle optics (11 atoms, 648 k-points, 324-point k-mesh for the optics, 197 bands, k·p interpolation between the k-points, spin-polarised): 92 s on 16 vCPUs (AMD EPYC)."]}}